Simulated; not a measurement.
{"formula": "FeGeAsO", "space_group": "P4/nmm", "property": "surface energy and work function", "of": {"face": "(0 0 1)", "terminations": ["Fe2O2, with As at 2.96 Å beneath it as cut", "As, with 2 Ge at 1.49 Å beneath it as cut"]}, "method": {"name": "r²SCAN+rVV10 on a slab", "program": "dft", "known_error": "In our r²SCAN tests on four faces of Fe and Ni, work functions were 0.25 to 1.0 eV too low, and Fe's mean surface energy matched measurement; other magnets' are untested."}, "notes": ["The slab was started in the crystal's magnetic order, and no other was tried at the face.", "The surface stress is rough: in our test on one face of a metal, it went from 0.8 to 1.9 N/m with the mesh and the thickness.", "The moments are sizes, for each element's outermost atoms, however deep those lie. Each is within a sphere whose radius is about 0.4 of its atom's shortest bond, so a change in that bond at the face changes the value by that alone.", "The cut breaks 5.9 Fe–As (2.98 Å) bonds per nm², for the two new faces together.", "The slab's two sides differ, so its energy and stress are their means, and any pair of numbers is in the order of the terminations.", "The slab is bare and stoichiometric. A learned potential (PET-OMat) chose its cut and starting positions, from which r²SCAN+rVV10 relaxed it, with its middle held. A reconstruction may have been missed, and no other thickness was tried.", "The remaining notes are on the crystal's structure and ground state.", "r²SCAN+rVV10 can give a metal moments that are too large, or that the real one lacks, and can choose the wrong order."], "caution": "Some of these results are doubtful; see the notes after them.", "structure": {"origin_choice": 2, "cell": {"a": 4.118, "c": 8.888}, "sites": [["Fe", "2c", 0.25, 0.25, 0.4969], ["Ge", "2a", 0.75, 0.25, 0], ["As", "2c", 0.25, 0.25, 0.8326], ["O", "2b", 0.75, 0.25, 0.5]], "relaxed_in": "r²SCAN+rVV10", "starting_structure": "a calculated one from the Open Quantum Materials Database", "slab": {"atoms": 32, "thickness_A": 17.8, "surface_cell": {"a": 5.8, "b": 5.85, "gamma": 90.0}}}, "values": {"mean_surface_energy_J_per_m2": 0.2, "work_function_eV": [3.88, 3.76], "mean_tensile_surface_stress_averaged_over_directions_N_per_m": 0.0, "outer_atoms_move_out_from_slab_middle_A": [{"Fe": 0.04, "O": 0.06}, {"As": -0.01}], "moment_within_spheres_of_topmost_atoms_μB": [{"Fe": 3.38}, {"Fe": 3.38}], "their_moment_within_spheres_in_the_crystal_μB": [{"Fe": 3.38}, {"Fe": 3.38}]}, "ground_state": {"method": "r²SCAN+rVV10", "program": "dft", "energy_above_hull_meV_per_atom": 460, "magnetic_order": "antiferromagnetic"}, "notes_on_the_results": {"notes": ["The atoms of so soft a crystal can stay where the learned potential left them, with forces under the limit, so the outer atoms' moves are unsure.", "The remaining notes are on the crystal's structure and ground state.", "In its magnetic order, a distortion strains the crystal by up to 0.4%, which is averaged out in the structure that is given."]}, "run_times": {"this_property": ["The learned potential PET-OMat, first guess at the structure, which DFT may not use (16 atoms): 8 s on 4 vCPUs (AMD EPYC).", "The learned potential PET-OMat, screening and relaxations of candidate slabs, 4 runs: from 10 s (at most 109 atoms) to 9.4 min (at most 96 atoms, 9 faces) on 16 vCPUs (AMD EPYC), summing to 13 min.", "r²SCAN+rVV10 relaxation in a fixed cell, 3 runs (spin-polarised, cell with vacuum): from 1.9 min (32 atoms, 49 k-points, 5 steps) to 17 min (64 atoms, 20 k-points, 15 steps) on 16 vCPUs (Intel Xeon), summing to 35 min.", "r²SCAN+rVV10 single point, 6 runs (spin-polarised): from 78 s (16 atoms, 800 k-points) to 4.0 min (16 atoms, 672 k-points) on 16 vCPUs, summing to 16 min.", "Together these used 17 vCPU-hours.", "These runs were for 3 cuts of its faces together."]}}